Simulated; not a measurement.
{"formula": "HfRuPtAl", "space_group": "I-4m2", "property": "Bader charges", "method": {"name": "r²SCAN, with Bader's analysis of the density", "program": "our DFT code", "known_error": "In our tests on over 100 crystals, our DFT code's and VASP's mean charges of an element differed by 0.01 e in the median, and by about 0.3 e at most, in perchlorates, where our DFT code's match a calculation with all the electrons."}, "notes": ["A Bader charge is not an oxidation state: in a salt it's usually smaller, and in an alloy it also counts how the atoms share the space.", "Our own script averages the atoms' charges, and gives any maximum of the density on a bond between two like atoms of a non-metal or metalloid to those atoms.", "Electrons between the atoms, as in an electride, count as an atom's unless the density has a maximum there.", "The values leave out spin–orbit coupling."], "structure": {"cell": {"a": 4.251, "c": 6.939}, "sites": [["Hf", "2a", 0, 0, 0], ["Ru", "2c", 0, 0.5, 0.25], ["Pt", "2d", 0, 0.5, 0.75], ["Al", "2b", 0, 0, 0.5]], "relaxed_in": "r²SCAN", "starting_structure": "a calculated one from the Alexandria database"}, "values": {"mean_charges_e": {"Hf": 1.75, "Ru": -1.38, "Pt": -2.09, "Al": 1.71}, "mean_basin_volumes_Å3": {"Hf": 11.9, "Ru": 20.4, "Pt": 23.4, "Al": 7.0}}, "ground_state": {"method": "r²SCAN", "program": "our DFT code", "energy_above_hull_meV_per_atom": 66, "magnetic_order": "none"}, "notes_on_the_results": {"notes": ["The remaining notes are on the crystal's structure and ground state.", "The crystal's relaxation began in space group F-43m with 4 atoms in the primitive cell, and didn't keep that symmetry."]}, "run_times": {"this_property": ["Our DFT code, r²SCAN single point with Bader charges (16 atoms, 864 k-points): 36 s on 16 vCPUs (Intel Xeon)."]}}